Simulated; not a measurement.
{"series": "Knocking atoms off a rearranged form of amorphous HfO₂ with F, then modified (added HF: 6 in the cell, or 5.0 per nm²), along the normal", "what_changes": "the kicked atoms", "about": "These values are gathered from the members' own records, and the series may have further members that aren't given here. A pair of members is compared in the methods that have both. The methods disagree on it if two put it in opposite orders, each by more than any stated margin, and it's otherwise too close to tell if one is within that margin. Signs are counted likewise. A percentage is null where the mean size is within the margin. Agreement between methods doesn't show that they're right.", "quantities": [{"quantity": "the least kick that takes it off, in eV", "methods_and_checks": ["Molecular dynamics in r²SCAN in VASP, on few k-points, with each threshold found to within 3%. Where surfaces are compared, each has one site, chosen for its few bonds to the host, and beside a foreign atom if any is. It needn't be the easiest site. A group's atoms all get the same velocity, and the threshold for a recoil of just one of them could be quite different. A sample was searched again in other functionals. Three thresholds in r²SCAN were checked against electron-beam damage. A threshold's largest part is the energy to free an atom, which was checked by 24 elements' cohesive energies, without zero-point or spin–orbit terms. In r²SCAN those are a mean of 0.36 eV (6%) off, and the differences between elements 0.51 eV (25%), of which 94% have the right sign. The three thresholds meet the marks that were set beforehand, and those differences miss theirs, of 20%. Neither check has a surface of this sort, so it's unchecked."], "members": [{"member": "H from atom 105, with 1 bond to F", "r²SCAN": 6.33}, {"member": "HF from atom 98, with 1 bond to Hf", "note": "Its own record lists doubts.", "r²SCAN": 1.57}, {"member": "HfF(OH₂) from atom 63, with 5 bonds to F", "note": "HfF₄(OH₂) leaves. Its own record lists doubts.", "r²SCAN": 5.01}, {"member": "HfF₄(OH₂) from atom 63, with 4 bonds to F and Hf", "note": "Its own record lists doubts.", "r²SCAN": 5.24}]}, {"quantity": "the frozen removal energy, in eV", "methods_and_checks": ["In VASP, on few k-points. The energy to take the kicked atoms far away with every atom frozen, theirs and the slab's, as single points on the r²SCAN structure. The slab and the free atoms are each neutral, and each the lowest that a few starting spins led to. The other methods start from r²SCAN's electronic states, and only rVV10 has long-range dispersion. Nothing relaxes, so it's more than a desorption energy. It can't be measured."], "members": [{"member": "H from atom 105, with 1 bond to F", "r²SCAN": 6.18, "r²SCAN+rVV10": 6.22, "PBEsol": 6.17, "RPBE": 5.6, "HSE06": 6.66}, {"member": "HF from atom 98, with 1 bond to Hf", "note": "Its own record lists doubts.", "r²SCAN": 1.83, "r²SCAN+rVV10": 1.97, "PBEsol": 1.77, "RPBE": 1.19, "HSE06": 1.68}, {"member": "HfF(OH₂) from atom 63, with 5 bonds to F", "note": "Its own record lists doubts.", "r²SCAN": 22.67, "r²SCAN+rVV10": 23.0, "PBEsol": 21.95, "RPBE": 19.91, "HSE06": 23.17}, {"member": "HfF₄(OH₂) from atom 63, with 4 bonds to F and Hf", "note": "Its own record lists doubts.", "r²SCAN": 7.18, "r²SCAN+rVV10": 7.68, "PBEsol": 6.66, "RPBE": 4.89, "HSE06": 6.7}], "agreement": {"margin": 0.1, "all methods": {"on_each_member's_sign": {"agree": 4, "disagree": 0}, "on_each_pair's_order": {"agree": 5, "disagree": 1}}, "r²SCAN+rVV10 against r²SCAN": {"on_each_member's_sign": {"agree": 4, "disagree": 0}, "on_each_pair's_order": {"agree": 6, "disagree": 0}, "mean_difference": 0.252, "mean_absolute_difference_as_percent_of_the_mean_size": 2.7, "mean_absolute_difference_in_changes_between_members_as_percent_of_their_mean_size": 2.5}, "PBEsol against r²SCAN": {"on_each_member's_sign": {"agree": 4, "disagree": 0}, "on_each_pair's_order": {"agree": 6, "disagree": 0}, "mean_difference": -0.328, "mean_absolute_difference_as_percent_of_the_mean_size": 3.5, "mean_absolute_difference_in_changes_between_members_as_percent_of_their_mean_size": 4.1}, "RPBE against r²SCAN": {"on_each_member's_sign": {"agree": 4, "disagree": 0}, "on_each_pair's_order": {"agree": 5, "disagree": 1}, "mean_difference": -1.57, "mean_absolute_difference_as_percent_of_the_mean_size": 16.6, "mean_absolute_difference_in_changes_between_members_as_percent_of_their_mean_size": 12.9}, "HSE06 against r²SCAN": {"on_each_member's_sign": {"agree": 4, "disagree": 0}, "on_each_pair's_order": {"agree": 5, "disagree": 0, "too_close_to_tell": 1}, "mean_difference": 0.0875, "mean_absolute_difference_as_percent_of_the_mean_size": 4.3, "mean_absolute_difference_in_changes_between_members_as_percent_of_their_mean_size": 5.6}}}]}